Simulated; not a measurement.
{"formula": "K2Ni2NpS4", "space_group": "C2/m", "property": "magnetic ordering temperature, exchange couplings and magnons", "method": {"name": "r²SCAN linear response, with a classical Monte Carlo", "program": "The DFT code and UppASD 6.0.2", "known_error": "On insulators it came within a fifth of the measured ordering temperature for 10 of 16 in our first test, but within a quarter for only 3 of 11 in a second, where it gave 0.5 to 5 times the measured one."}, "notes": ["These values belong to the calculated collinear order, which may well not be the real one, and another order would have others.", "The spins are turned slightly, with all the electrons free to relax, and the energy is mapped on E = −Σ J e·e over pairs of unit vectors, so a positive J favours parallel spins.", "The response is on a k-mesh of 80 points, with 192 empty bands and a smearing of 0.05 eV.", "The Curie–Weiss temperature is much rougher than an ordering temperature, and can have the wrong sign where couplings compete.", "For Cr, Mn, Fe and Ni, r²SCAN's couplings are about 1.1 to 1.7 times too strong (judging by Alaei et al., arXiv:2504.15764). Classical spins order too low, which partly hides that in the temperature.", "The remaining notes are on the crystal's structure and ground state.", "A partly filled 5f shell has several states in r²SCAN, and a calculation can end in one that is up to 0.1 eV per atom above the lowest, with another gap and another ranking of the magnetic orders.", "The ground state's moments on neptunium are the spins alone, without the orbital moments that spin–orbit coupling brings. The real moments on neptunium, and their order, may be quite different, or they may vanish.", "r²SCAN puts the filled 5f levels of neptunium too high and the empty ones too low, so the real gap may be much wider than r²SCAN's.", "r²SCAN can choose the wrong magnetic order, or give one to a crystal that really has none."], "caution": "Some of these results are doubtful; see the notes after them.", "structure": {"cell": {"a": 14.223, "b": 3.865, "c": 7.612, "beta": 110.11}, "sites": [["K", "4i", 0.1333, 0, 0.5572], ["Ni", "4i", 0.3109, 0, 0.0081], ["Np", "2a", 0, 0, 0], ["S", "4i", 0.2011, 0, 0.1712], ["S", "4i", 0.4729, 0, 0.2299]], "relaxed_in": "r²SCAN", "starting_structure": "a calculated one from the Alexandria database"}, "values": {"neel_temperature_K": null}, "ground_state": {"method": "r²SCAN", "program": "dft", "energy_above_hull_meV_per_atom": 22, "magnetic_order": "antiferromagnetic"}, "notes_on_the_results": {"notes": ["Because of the f moments of Np, none of the figures below is given as a value.", "In this calculation it is an insulator. Its spins are Ni 0.93 and Np 3.19 μB, with what they induce around them. Spin–orbit coupling is left out, and the functional describes the f moments of Np badly, so what follows may be far from the truth.", "The chief couplings in meV, each with the first atom's number of such neighbours and how their spins lie: Ni–Ni +137.4 (1 at 2.57 Å, parallel), −15.6 (1 at 2.57 Å, opposed), −4.3 (2 at 3.87 Å, opposed), −5.3 (1 at 6.04 Å, opposed), −0.4 (1 at 6.04 Å, parallel); Ni–Np −18.2 (1 at 3.33 Å, opposed), −5.0 (1 at 3.33 Å, parallel), −1.7 (1 at 4.40 Å, opposed), −0.04 (2 at 7.35 Å, half opposed); Np–Np +3.9 (2 at 3.87 Å, opposed).", "All of one atom's couplings add up to: Ni +184, Np +20.7 meV. In such a sum each counts as positive where it favours this order. The model fades them out between 7 and 14 Å, and each sum is of the faded ones, though the chief couplings are given whole. Pairs that the crystal's symmetry relates have different couplings in this order, which no Heisenberg model on a rigid lattice would give. One cause may be that the order strains the cell, so that the pairs' lengths differ from those listed by up to 0.20 Å. The couplings are therefore averaged for all but the magnons, and then add up to: Ni +12.4, Np −5.36 meV. In the model, parallel spins lie 17 meV per spin below this order, with the structure held.", "Cooled in UppASD, the model ends in a spiral or canted state, 50 meV per spin below this order. That gain is 93.9% of the cooled state's energy. In that state the Ni–Ni pairs at 2.57 Å that are opposed in this order have a mean cosine of +1.00, and the Ni–Np pairs at 3.33 Å that are parallel in this order have a mean cosine of −1.00.", "In a classical Monte Carlo (UppASD) the cooled state orders at 120 K, against 465 K in mean field. That state isn't the collinear order that was calculated. Couplings from small turns may not hold so far from the calculated order, so they suggest only that turning some spins would lower it. In one direction its order has next to no stiffness, since its layers or chains are hardly coupled or since couplings cancel, and a lone layer or chain of such spins never quite orders. So the Monte Carlo's figure is only an estimate: the temperature at which the order spreads across the finite sample that was simulated, or across one of its layers. Whether and where the real crystal orders would depend on its anisotropy and on quantum fluctuations, which are left out. The Curie–Weiss temperature is −24 K for these classical spins.", "With the same couplings, quantum spins that all had one S would have mean-field and Curie–Weiss temperatures (S + 1)/S times as large as these classical ones. But the model's moments differ in size, and if the real spins do too, no such factor holds.", "The remaining notes are on the crystal's structure and ground state.", "In its magnetic order, a distortion strains the crystal by up to 0.5% and shifts atoms by up to 0.10 Å, which is averaged out in the structure that is given."]}, "run_times": {"this_property": ["r²SCAN single point (18 atoms, 48 k-points, spin-polarised, light settings): 36 s on 16 vCPUs (Intel Xeon).", "r²SCAN single point with exchange couplings (18 atoms, 80 k-points, spin-polarised): 20 min on 32 vCPUs (Intel Xeon).", "UppASD, classical Heisenberg Monte Carlo temperature scan with the model's ground state and spin waves (6 spins and 506 couplings per cell, supercells of some thousands of spins): 79 s on 16 vCPUs (AMD EPYC).", "Together these used 11 vCPU-hours."]}}